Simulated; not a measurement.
{"formula": "HfAgIn2", "space_group": "P4/mmm", "property": "plasma frequency and Fermi velocity", "method": {"name": "r²SCAN", "program": "The DFT code and BoltzTraP2 26.3.1", "known_error": "In our tests on 28 metals, its plasma frequencies missed the measured ones by 13% in the median and were mostly too high, most of all in the magnets Fe and FeSn, at 1.7 and 2.6 times the measured."}, "notes": ["BoltzTraP2 interpolated the bands from 231 irreducible k-points. The sums over the Fermi surface are at 300 K, without spin–orbit coupling. The plasma frequency is Drude's, unscreened. All electrons are taken to have one mean free path λ, which isn't calculated. Correlations that make electrons heavier are left out."], "structure": {"cell": {"a": 4.404, "c": 4.214}, "sites": [["Hf", "1a", 0, 0, 0], ["Ag", "1c", 0.5, 0.5, 0], ["In", "2e", 0, 0.5, 0.5]], "relaxed_in": "r²SCAN", "starting_structure": "a calculated one from the Alexandria database"}, "values": {"plasma_frequency_eV": 4.76, "rms_fermi_velocity_1e5_m_per_s": 7.32, "resistivity_times_mean_free_path_1e-16_ohm_m2": 17.3, "lowest_plasma_frequency_eV": 4.52, "highest_plasma_frequency_eV": 5.21, "resistivity_times_mean_free_path_along_best_axis_1e-16_ohm_m2": 14.3, "resistivity_times_mean_free_path_along_worst_axis_1e-16_ohm_m2": 19.4}, "ground_state": {"method": "r²SCAN", "program": "dft", "energy_above_hull_meV_per_atom": 12, "magnetic_order": "none"}, "notes_on_the_results": {"notes": ["The plasma frequency is 4.52 eV in the ab plane and 5.21 along c, with a root mean square of 4.76. On their own k-mesh, these sums have 0.33 states per eV and atom at the Fermi level.", "The resistivity times λ is 19.4 × 10⁻¹⁶ Ω m² in the ab plane and 14.3 along c, with a harmonic mean of 17.3."]}, "run_times": {"this_property": ["r²SCAN single point with band energies, 3 runs (4 atoms, 588 k-points): from 9 s (bands at 100 k-points) to 14 s (bands at 320 k-points) on 4 vCPUs (AMD EPYC), summing to 36 s.", "BoltzTraP2, band interpolation and Boltzmann transport, 2 runs (4 atoms, 3 bands): 6 s (100 irreducible k-points) and 7 s (231 irreducible k-points) on 4 vCPUs (AMD EPYC).", "Together these used 3.3 vCPU-minutes."]}}